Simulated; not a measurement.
{"formula": "FrPt2Se3", "space_group": "R-3m", "property": "refractive index and optical absorption", "method": {"name": "r²SCAN+rVV10 by independent particles, moved to HSE06's gap, without excitons, local fields, phonons or spin–orbit coupling", "program": "dft", "known_error": "In our tests on 54 crystals with direct gaps over 1.2 eV, it missed the refractive index measured below the gap by 3% on average, while Abbe numbers were about a quarter too high, and absorption near the edge was often only half the measured."}, "notes": ["If p, d or f levels of Pt form a band edge, spin–orbit coupling mixes them, which can brighten a weak or forbidden transition, though not one that parity forbids, and can shrink the spread between polarisations.", "The onsets share the error of HSE06's gap. In our tests on nine compounds of Pd, Pt or Ir without moments, none an oxide, fluoride or chloride, HSE06 missed the measured gap by 0.3 eV on average, either way.", "Coordinates of k are in the reciprocal axes of the conventional cell.", "The remaining notes are on the crystal's structure and ground state.", "Nearly all the compounds of Fr from which the hull is built are copies of like elements' compounds, so a missing competing phase is likelier than usual.", "The gap in r²SCAN+rVV10 is typically 20 to 30% too narrow, by our tests.", "With spin–orbit coupling a gap in r²SCAN+rVV10 is usually too narrow, so it needn't be nearer the real one than the gap without."], "caution": "Some of these results are doubtful; see the notes after them.", "structure": {"cell": {"a": 7.403, "c": 21.674}, "sites": [["Fr", "6c", 0, 0, 0.1999], ["Pt", "3a", 0, 0, 0], ["Pt", "9e", 0.5, 0, 0], ["Se", "18h", 0.1625, 0.8375, 0.6089]], "relaxed_in": "r²SCAN+rVV10", "starting_structure": "a guess, made by putting other elements into another crystal's structure, with its cell estimated from like compounds, by learned potentials and a fit to DFT's volumes"}, "values": {"refractive_index_at_long_wavelengths": 2.9, "electronic_permittivity": 8.42, "refractive_index_at_589_nm": 3.86, "refractive_index_at_589_nm_by_polarisation": {"across c": 4.31, "along c": 2.75}, "birefringence_at_long_wavelengths": 0.602, "birefringence_at_589_nm": 1.569, "abbe_number": null, "onset_of_direct_absorption_at_1_per_μm_eV": 1.87, "onset_above_band_gap_eV": 0.09, "onset_of_direct_absorption_at_10_per_μm_eV": 2.06, "direct_absorption_at_589_nm_per_μm": 13, "efficiency_of_an_ideal_solar_cell_0.5_μm_thick_by_direct_absorption_percent": 24.9}, "ground_state": {"method": "r²SCAN+rVV10", "program": "dft", "energy_above_hull_meV_per_atom": 0, "magnetic_order": "none"}, "notes_on_the_results": {"notes": ["Every transition is moved up by 0.57 eV, which makes the least direct gap 1.78 eV, as in HSE06. That is also its band gap.", "The transition across r²SCAN+rVV10's least direct gap, at the zone-boundary point k = (0, 0.5, 1), is weak: its Kane energy 2|p|²/m is 0.23 eV, as a mean over polarisations (0.06 across c and 0.55 along c). The first transition at that point whose mean Kane energy is 1 eV or more lies 0.30 eV higher.", "Some polarisation reaches 1 per μm at 1.79 eV, and at 1.93 eV all of them do, a spread of 0.14 eV. By axis, it is first reached at 1.93 eV across c and 1.79 eV along c.", "Up to 9 eV, the mean ε₂, smoothed by 0.1 eV, has peaks of 6.7 at 2.3 eV, 11 at 3.0 eV, 7.3 at 6.6 eV and 6.6 at 7.3 eV.", "Light of 589 nm lies above the direct gap, so the index there is the real part of a complex one, which we haven't tested and which can change fast with the wavelength. The mean index doesn't rise from 656 nm to 486, where it is 3.56 and 3.40, so it has no Abbe number.", "Sunlight (AM1.5G) offers 20.1 mA/cm² above the band gap of 1.78 eV, of which a film 500 nm thick on a mirror, with no reflection at its front, absorbs 18.2. With only the radiative loss of a perfect absorber with that gap, a film's efficiency would be 24.9%.", "Spin–orbit coupling, which is left out, narrows the least direct gap by 0.18 eV, and may move the onsets by as much."]}, "run_times": {"this_property": ["HSE06 single point with band energies (12 atoms, 3×3×3 k-mesh, bands at 3 k-points): 29 s on 32 vCPUs (Intel Xeon).", "r²SCAN+rVV10 single point with independent-particle optics, 2 runs (12 atoms, 4×4×4 k-mesh): 64 s (1 k-point for the optics, 40 empty bands) and 28 min (81 empty bands, k·p interpolation between the k-points) on 4 vCPUs (Intel Xeon).", "Together these used 2.2 vCPU-hours."]}}